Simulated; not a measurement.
{"formula": "La5Ni6In11", "space_group": "Cmmm", "property": "a calculation that gave no result", "of": {"calculation": "the vibrations' shifts with pressure"}, "method": {"name": "the vibrations' shifts with pressure, for the crystal as relaxed in r²SCAN", "program": "dft"}, "structure": {"cell": {"a": 14.73, "b": 14.703, "c": 4.462}, "sites": [["La", "2a", 0, 0, 0], ["La", "8q", 0.174, 0.362, 0.5], ["Ni", "4g", 0.4094, 0, 0], ["Ni", "8q", 0.1406, 0.0832, 0.5], ["In", "2c", 0.5, 0, 0.5], ["In", "4g", 0.2258, 0, 0], ["In", "4i", 0, 0.3376, 0], ["In", "4j", 0, 0.192, 0.5], ["In", "8p", 0.1538, 0.1901, 0]], "relaxed_in": "r²SCAN", "starting_structure": "a calculated one from the Materials Project"}, "ground_state": {"method": "r²SCAN", "program": "dft", "energy_above_hull_meV_per_atom": 0, "magnetic_order": "none"}, "notes_on_the_results": {"notes": ["It was stopped before it finished."]}, "run_times": {"this_calculation": ["r²SCAN relaxation in a fixed cell, 6 runs (22 atoms, 192 k-points): from 39 s (2 steps) to 2.1 min (4 steps) on 16 vCPUs (Intel Xeon), summing to 7.8 min.", "r²SCAN DFPT Γ-point phonons with their ground state (22 atoms, 192 k-points): 4.9 h on 16 vCPUs (Intel Xeon).", "r²SCAN DFPT Γ-point phonons with their ground state, unfinished (22 atoms, 192 k-points): 5.0 h on 16 vCPUs (Intel Xeon).", "Together these used 161 vCPU-hours."]}}